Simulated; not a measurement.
{"formula": "Ho2In", "space_group": "P6_3/mmc", "property": "pair of antisites", "of": {"defect": "Ho and In on each other's sites", "charge": 0}, "method": {"name": "r²SCAN supercell, relaxed in a fixed cell", "program": "our DFT code", "known_error": "It wasn't checked against measurement; in our tests larger cells changed it by up to 0.52 eV, and may change it by more where the two atoms aren't neighbours or leave their sites."}, "notes": ["Two nearby atoms of unlike elements, from among Ho and In, were exchanged in a ferromagnetic supercell of 48 atoms that repeats every 10.7 Å, and all atoms were relaxed in the fixed cell.", "An element's sites are numbered in the order in which the structure lists them.", "The remaining notes are on the crystal's structure and ground state.", "Ho is calculated as trivalent, with its 4f electrons held in the core, so their moment and levels are left out. Its PAW file is pslibrary's, regenerated with an added f projector that was set by agreement with VASP."], "caution": "The crystal's structure or ground state is in some doubt; see the notes after the results.", "structure": {"cell": {"a": 5.334, "c": 6.675}, "sites": [["Ho", "2a", 0, 0, 0], ["Ho", "2c", "1/3", "2/3", 0.25], ["In", "2d", "1/3", "2/3", 0.75]], "relaxed_in": "r²SCAN", "starting_structure": "a measured one from the Crystallography Open Database"}, "values": {"energy_to_exchange_two_nearby_atoms_eV": 1.79}, "ground_state": {"method": "r²SCAN", "program": "our DFT code", "energy_above_hull_meV_per_atom": 0, "magnetic_order_without_4f_moments": "ferromagnetic", "kind_of_order_is_decided_in_this_method": false}, "notes_on_the_results": {"notes": ["The cheapest pair is Ho2–In (3.34 Å), whose exchange takes 1.79 eV.", "The mean distance to the atoms that were nearest to each site goes from 3.18 to 3.06 Å with In on Ho2's site (4 In and 1 Ho, which end at 3.01 to 3.26 Å) and from 3.18 to 3.36 Å with Ho on In's site (1 In and 4 Ho, which end at 3.24 to 3.80 Å). Those atoms are each site's nearest before the swap, and needn't be so afterwards.", "It changes the crystal's net moment by −5.74 μB.", "The swap is set against the supercell relaxed without it, which lies 0.06 eV under the undistorted crystal. A learned potential (PET-OMat) gave DFT its first guesses, and found no other low minimum by pushing the atoms around this pair, leaving aside any in which it goes back. Also relaxed: Ho1–In (3.50 Å), 0.07 eV higher; Ho2–In (3.08 Å), 0.11 eV higher.", "The remaining notes are on the crystal's structure and ground state.", "The magnetic order is undecided, since the lowest states are too close to rank with confidence. DFT often gives a metal weak moments, outside its 4f shells, that the real one lacks, so this one's may not be real. In the real crystal, ordered 4f spins can induce such weak moments, and set their order."]}, "run_times": {"this_property": ["The learned potential PET-OMat, relaxations of a supercell with an antisite pair (48 atoms, 3 defect positions): 21 s on 16 vCPUs (Intel Xeon).", "Our DFT code, r²SCAN relaxation in a fixed cell, 4 runs (48 atoms, 18 k-points, spin-polarised): from 4.3 min (5 steps) to 8.6 min (6 steps) on 16 vCPUs (Intel Xeon), summing to 24 min.", "Our DFT code, r²SCAN single point, 5 runs (spin-polarised): from 23 s (6 atoms, 1,440 k-points) to 30 min (48 atoms, 180 k-points) on 16 vCPUs (Intel Xeon), summing to 89 min.", "Our DFT code, r²SCAN single point (6 atoms, 144 k-points, spin-polarised): 23 s on 4 vCPUs (Intel Xeon).", "Together these used 30 vCPU-hours.", "Its runs, timed or not, include those on the perfect crystal."]}}